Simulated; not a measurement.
{"formula": "AgAu7Ga2Sb2", "space_group": "I4/mmm", "property": "Mössbauer parameters", "of": {"nucleus": "121Sb"}, "method": {"name": "r²SCAN", "program": "dft", "known_error": "In our tests its isomer shifts missed 16 measured ones by 0.5 mm/s on average, and its quadrupole couplings missed 83 measured ones of various elements, three of them Sb's, by 10% in the median."}, "notes": ["The parameters are for atoms at rest. Velocities are for the γ ray of 37.13 keV. The coupling is eQVzz, for the ground level's tabulated quadrupole moment Q of −543 mb (Stone, IAEA, INDC(NDS)-0833, 2021).", "The isomer shift is against InSb, from the density at the nucleus by a straight line that is fitted to the measured shifts of 16 sites. In our tests that line put InSb itself at +0.47 mm/s, and not at zero. How well it ranks similar crystals hasn't been tested.", "Spin–orbit coupling is left out, which can move the gradients at and beside Au and Sb. In our tests it moved some heavy elements' by next to nothing, and Bi's in Bi₂Se₃ by over half."], "caution": "Some of these results are doubtful; see the notes after them.", "structure": {"cell": {"a": 4.002, "c": 31.783}, "sites": [["Ag", "2a", 0, 0, 0], ["Au", "2b", 0, 0, 0.5], ["Au", "4e", 0, 0, 0.299], ["Au", "8g", 0, 0.5, 0.0699], ["Ga", "4e", 0, 0, 0.3768], ["Sb", "4e", 0, 0, 0.2123]], "relaxed_in": "r²SCAN", "starting_structure": "a calculated one from the Alexandria database"}, "values": {"sites": {"Sb": {"isomer_shift_mm_per_s": -2.46, "quadrupole_coupling_mm_per_s": 2.83, "Vzz_1e21_V_per_m2": -6.45, "asymmetry": 0, "Vzz_axis": "along c (towards a neighbouring Au)"}}}, "ground_state": {"method": "r²SCAN", "program": "dft", "energy_above_hull_meV_per_atom": 68, "magnetic_order": "none"}, "notes_on_the_results": {"notes": ["At Sb, a coarser mesh of k-points changes the quadrupole coupling by 0.48 mm/s.", "By Löwdin's projections, Sb's valence shell holds 1.86 s and 3.29 p electrons, of which the p orbital along the axis of Vzz holds 1.11 electrons, and the two across it 1.09 each on average. These counts move charge from anions to cations, so they compare only between sites with like neighbours, and to about 0.03 electron. In our tests an imbalance of under 0.2 electron followed the gradient poorly. In a few test crystals an s electron was worth about −19 mm/s of shift, and a p electron +1."]}, "run_times": {"this_property": ["r²SCAN single point with electric field gradients (12 atoms, 784 k-points): 9 s on 16 vCPUs (AMD EPYC).", "r²SCAN single point with electric field gradients (12 atoms, 324 k-points): 54 s on 4 vCPUs (Intel Xeon).", "r²SCAN single point (12 atoms, 324 k-points): 82 s on 4 vCPUs (Intel Xeon).", "Together these used 11 vCPU-minutes."]}}